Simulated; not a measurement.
{"property": "migration barrier, by several methods", "host": "ZnO", "host_structure": "wurtzite", "defect": "interstitial C", "charge": 2, "unpaired_electrons": 0, "definition": "The highest point of the lowest path that was found on which the guest can travel without end in at least one direction, counted from the defect's lowest form (a form is a relaxed local minimum), at a fixed charge and spin. As for diffusion in equilibrium, the path needn't pass through that form, though a guest that starts there has to get out of it first. The guest may take a host atom's site while that atom stays beside it (within 3.3 Å for the lowest form, unless the path has a lower one, and about 4.7 Å on the way, or 0.3 Å more in the larger cell). It leaves out the energy to form the defect, and any trapping at others. That path is r²SCAN's, for travel within the (0 0 1) plane. A rough first look in r²SCAN tried the charges +4, +2, 0 and −2, and set aside −2, for which it had no lowest form that held its carriers. This one was taken as the lowest of the rest over part of the gap. It needn't be the stable one at a given Fermi level.", "in_every_method": "The structures are r²SCAN's, in fixed supercells on the host's r²SCAN lattice, and the other methods' values are at those. A method shares the doubts of those that it builds on. There is no zero-point, thermal or spin–orbit term, and the two functionals have no added dispersion term. The values are for supercells with no spin polarisation, and a state with opposite moments on two parts of the defect can be lower. A charged cell has a uniform background, and no correction, which would nearly cancel in a barrier.", "check_against_measurements": "The only measured barriers of interstitials in oxides were of H, Li and He in TiO₂, SnO₂ and In₂O₃. The methods agreed far better with each other than with those. The search can miss a lower form or path, which no later method would mend, and a measured barrier can include trapping or be along a harder direction.", "methods": [{"method": "r²SCAN", "program": "dft", "how": "Plane-wave PAW DFT, on the host's r²SCAN lattice, with the supercell fixed and all atoms free. Forms were relaxed from many starts and joined by climbing-image elastic bands, in r²SCAN at 420 eV, in 96 sites with one mean-value k-point. The search then went on from its low forms and hops in 300 sites with one mean-value k-point. In all it took 153 relaxations and 139 bands in r²SCAN. r²SCAN's barrier is from single points on the deciding structures, at 520 eV with 2×2×2 k-points. Those runs were made earlier, and aren't among the times below.", "known_error": "It missed 5 measured barriers in oxides by 0.42 eV on average (at worst 1.16 too low).", "barrier_eV": 1.04}, {"method": "HSE06", "program": "dft", "how": "r²SCAN's value, plus the change from r²SCAN to HSE06 in self-consistent single points, in 96 sites at 520 eV with one mean-value k-point.", "known_error": "It missed 5 measured barriers in oxides by 0.44 eV on average (at worst 1.17 too low).", "barrier_eV": 1.3}, {"method": "RPA+ on r²SCAN's orbitals", "program": "dft", "how": "r²SCAN's value, plus the change from r²SCAN to exact exchange with random-phase correlation and a local short-range correction, evaluated once on r²SCAN's orbitals. That is for the whole cell of 96 sites at 500 eV, without the cores' correlation, at the one k-point (½, ½, 0).", "known_error": "It missed 5 measured barriers in oxides by 0.47 eV on average (at worst 1.16 too low). Another k-point moved its change by up to 0.24 eV in a test with a small gap, and by 0.03 or less in four others.", "barrier_eV": 1.0, "each_run_with_its_scf": ["30.6 minutes on 32 vCPUs, with 26 GiB", "32.3 minutes on 32 vCPUs, with 26 GiB"]}, {"method": "RPA+ on HSE06's orbitals", "program": "dft", "how": "HSE06's value, plus the change from HSE06 to exact exchange with random-phase correlation and a local short-range correction, evaluated once on HSE06's orbitals. That is for the whole cell of 96 sites at 500 eV, without the cores' correlation, at the one k-point (½, ½, 0).", "known_error": "It missed 5 measured barriers in oxides by 0.47 eV on average (at worst 1.16 too low). Other k-points moved its change by up to 0.05 eV in five hops in Si and Ge.", "barrier_eV": 1.03, "each_run_with_its_scf": ["47.8 minutes on 32 vCPUs, with 35 GiB", "38.5 minutes on 32 vCPUs, with 35 GiB"]}, {"method": "CCSD(T) embedded in RPA+", "program": "dft", "how": "The value in RPA+ on HSE06's orbitals, plus the change when coupled cluster with singles, doubles and perturbative triples replaces it for a region around the defect, in the same cell and at the same k-point. It keeps about 8 to 11 virtual natural orbitals for each occupied one, with an MP2 correction for more. The rest of the crystal stays in RPA+.", "known_error": "It missed 5 measured barriers in oxides by 0.46 eV on average (at worst 1.13 too low). A larger region or more virtual orbitals moved it by up to 0.03 eV in five simple closed-shell hops.", "why_null": "It wasn't run, since a region of whole shells, with all the nearest neighbours of the atoms that change, would have over about 48 occupied orbitals, the limit that was set for these machines' memory.", "barrier_eV": null}], "structures": {"about": "r²SCAN's places in the smaller cell, in Å, of the atoms near the change, at the minimum and then at the saddle, where like atoms are paired by nearness. The saddle needn't lie beside the minimum, so the arrows needn't show a single hop, and an atom's periodic image may be nearer to the guest than the place that is shown.", "unit_cell_ang": [[3.235, 0.0, 0.0], [-1.618, 2.802, 0.0], [0.0, 0.0, 5.211]], "supercell_ang": [[0.0, 0.0, 10.422], [0.0, 11.207, 0.0], [-9.705, -5.603, 0.0]], "atoms": ["C 0.00 0.00 0.00 → -0.77 0.37 0.59", "O 0.44 0.25 -1.21 → 0.89 0.53 -2.12", "Zn -2.51 0.58 1.17 → -3.05 0.75 1.51", "O -1.11 -0.64 0.07 → -1.32 -0.59 0.23", "O -4.00 -0.41 0.49 → -4.14 -0.41 0.51", "O -2.32 0.52 3.11 → -2.39 0.52 3.27", "Zn -1.13 -0.66 -2.18 → -0.75 -0.45 -2.13", "O -2.30 2.38 0.50 → -1.95 1.93 0.46", "Zn 1.15 0.67 1.43 → 1.12 0.75 1.26", "Zn 2.66 -0.52 -1.26 → 2.50 -0.41 -1.47", "Zn 0.88 2.56 -1.26 → 0.93 2.41 -1.48", "Zn 0.89 0.51 -4.55 → 0.96 0.56 -4.14", "Zn -5.60 0.56 1.14 → -5.75 0.55 1.14", "O 2.68 -0.39 0.66 → 2.49 -0.39 0.52", "O 1.00 2.51 0.66 → 1.03 2.52 0.49", "Zn -3.98 -0.43 3.70 → -4.05 -0.50 3.82", "Zn -0.75 -2.47 1.17 → -0.76 -2.65 1.26", "Zn -3.95 3.33 1.12 → -4.18 3.45 1.21", "Zn -2.33 2.42 3.71 → -2.29 2.44 3.80", "Zn -0.71 3.35 1.17 → -0.65 3.30 1.14", "O -5.57 0.54 3.10 → -5.57 0.54 3.10", "O 0.95 0.54 3.36 → 0.92 0.54 3.19", "O -3.95 3.32 3.09 → -3.93 3.29 3.10", "O -0.78 -0.45 -4.59 → -0.72 -0.42 -4.64", "O -2.53 0.58 -2.25 → -2.41 0.49 -2.20", "O -0.76 -2.49 -2.25 → -0.73 -2.35 -2.16", "Zn -3.93 -2.27 1.12 → -3.97 -2.28 1.13", "O 0.88 2.40 -4.65 → 0.90 2.42 -4.70", "O -0.72 3.26 -2.07 → -0.72 3.30 -2.07", "O 2.52 -0.44 -4.65 → 2.53 -0.43 -4.70", "O -5.56 2.40 0.48 → -5.60 2.40 0.50", "Zn -2.37 2.38 -1.48 → -2.31 2.31 -1.50", "O 4.07 0.51 -2.06 → 4.12 0.50 -2.09", "O 2.48 3.27 -2.06 → 2.53 3.31 -2.12", "Zn -4.06 -0.42 -1.48 → -3.99 -0.42 -1.48", "O 2.47 -2.25 -2.07 → 2.50 -2.28 -2.08", "Zn -0.75 -0.43 3.74 → -0.71 -0.39 3.78"]}, "run_times": ["r²SCAN single point, in the DFT code, 2 runs (97 atoms): 10 to 12 s each on 16 vCPUs (AMD EPYC).", "HSE06 single point, in the DFT code, 2 runs (97 atoms): 60 to 69 s each on 16 vCPUs (AMD EPYC).", "RPA+ single point on r²SCAN's orbitals, in the DFT code, 2 runs (97 atoms): 1,836 to 1,941 s each on 32 vCPUs (AMD EPYC).", "RPA+ single point on HSE06's orbitals, in the DFT code, 2 runs (97 atoms): 2,312 to 2,869 s each on 32 vCPUs (AMD EPYC)."]}